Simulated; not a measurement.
{"film": "amorphous In–Ga–Zn oxide (In:Ga:Zn = 3:1:1)", "defect": "an added O₂ molecule", "series": "O₂ molecules in amorphous In–Ga–Zn oxide (In:Ga:Zn = 3:1:1), from site to site", "method": "Plane-wave PAW DFT in our DFT code, at the one k-point (¼, ¼, ¼) and at the film's own fixed lattice. r²SCAN found the structures, with the middle of a smooth cutoff at 330 eV in the searches and then at 540 eV. HSE06, DD-PBE0 and HISS are single points at those structures, at 510 eV. DD-PBE0 has 1/ε∞ = 0.26 of exact exchange, by the film's calculated ε∞, and HISS is a double range-separated hybrid. An even number of electrons was relaxed without spin, and then tested for a lower magnetic state in r²SCAN, but not in the hybrids. \"HSE06, relaxed\" is no single point, but has each structure converged again in HSE06. At each charge DFT relaxed starting structures about the site. Where a first round of those gave a form of the wanted sort, with an even number of electrons, a learned potential proposed more. The lowest form of that sort was taken, which needn't be the lowest in the cell. Where hops were searched, it then settled, step by step, into any lower minimum that it reaches with its charge kept, either over less than 0.2 eV or, if that minimum is no hop away, by a way no higher than its lowest hop. The film wasn't annealed about it. The two added O stay bonded: as a molecule at 0, a superoxide at −1 and a peroxide at −2. Unlike other even forms, the molecule was relaxed with spin, as a triplet, and has to keep at least 1.4 of its spin of 2 on its own atoms. Two separate added O may lie lower, and so may the charge −4, as two oxide ions. The first starts lay within about 3.5 Å of the chosen O, and were followed wherever they relaxed to. No dispersion correction was added, which would lower a molecule's energy in the film. Its turning and rattling are treated as harmonic vibrations, which is crude in a wide void. A formation energy has the Fermi level at the same method's conduction edge, counts O from ½O₂ at rest, and has Kumagai and Oba's correction for a charge's images. A level (q/q′) is the Fermi level at which those charges' lowest forms tie. Unless they say otherwise, levels are counted from the same method's conduction edge in the perfect cell, with its atoms at rest, so a positive one is in the band. The valence edge is that cell's highest filled level, and a level under it means that the holes would rather be in the band. Two charges' forms may lie at different places, and what is calculated from both then includes the energy of that move. The edges are from a 2×2×2 mesh through Γ. Electrons that spread over more than a quarter of the atoms are the band's, and give no value. Atoms' charges and spins, lengths and harmonic wavenumbers are r²SCAN's, the last with all but the defect's own atoms held. A free energy adds the ideal gases, those atoms' modes and an O₂'s spin states, less the chosen O's three modes for each O of the film that those atoms include or replace, and no other change in the film's vibrations or edges. To see whether the glass itself had relaxed, each of r²SCAN's forms was undone and relaxed, which can miss a gain. A form one hop away wasn't, and may include one. It's the end of a hop that was recorded, and others may end lower. In, Ga and Zn count as bonded to O, F or N within 2.65, 2.35 and 2.5 Å, and to Cl within 0.35 more. Two anions are bonded within 2.1 Å, or 2.3 with Cl. A metal's count of O leaves out an added O₂. Its bond to O is broken or made if it passes that length by 0.15 Å on both sides. Coordinates are in Å from the middle of the defect's anions, or from the O that has most of a lone hole, as are a form's distances to the chosen site and to other forms. The film's change leaves out any atom that is added or taken out, with its bonds.", "film's_making": "The film is modelled by 8 cubic, periodic and stoichiometric cells of 168 atoms, with no surface and no hydrogen of their own. A learned potential cooled each from a melt, at 10 K/ps from 1,900 to 700 K, at no pressure. r²SCAN relaxed the cells to zero pressure, though a cube keeps a shear stress of about 1 GPa, and aged them: it put a vacancy (neutral, and +2) or a proton at each O, or a hydride beside each metal atom, relaxed, undid that and relaxed again, and kept any form that was over 0.04 eV lower with no O–O or metal–metal bond. A wider search can still find lower ones. A sputtered or ALD film isn't made so, and its structure may differ.", "known_errors": "At 30 sites of ten such defects in three compositions, r²SCAN's search was repeated with up to twice the starts and other random shakes. Of their 55 forms, 51 kept their energy within 0.05 eV. The other four differed by 0.3 to 0.5 eV (20 to 35% of r²SCAN's mean gap), two each way, so a search can miss a lower form. In cells four times as large, relaxed again in r²SCAN at the lower cutoff and with no new search, 55 formation energies moved by 0.13 eV, and 39 levels by 0.12 (root mean squares; both about 9% of that gap). Those of charged added O, of two holes and of two trapped electrons moved by up to 0.5. At the same structures, 16 r²SCAN levels differed in VASP by 0.04 eV, and 47 formation energies by 0.08 (root mean squares; 3 and 6% of that gap). From each method's conduction edge, 27 two-electron levels of added O, and of N, F or Cl in an O's place, lay on average 0.60 eV higher in r²SCAN than in the RPA with G₀W₀'s edge, and 0.42 higher in HSE06 (20 and 14% of G₀W₀'s gap). DD-PBE0's and HISS's differed from the RPA's by 2 and 4% of it (root mean squares).", "lab_check": "No energy or level of this defect in an amorphous film was compared with a measurement, so those and their trends with composition are unchecked. We found no sound measured energy of a peroxide of In, Ga or Zn. In crystals, the enthalpies of making Li₂O₂, SrO₂ and BaO₂ from their metals' oxides and O₂ were compared with measured ones, at 298 K and with r²SCAN's harmonic modes. HSE06's were too high by 0.29 eV for each added O (a root mean square; 49% of their size), which misses our bar of 0.2 eV, DD-PBE0's by 49%, HISS's by 41% and r²SCAN's by 27%. HSE06's changes between metals were off by 17% of the measured changes, within our bar of 50%. HSE06's gap of amorphous InGaZnO₄ is 21% under measured ones, and DD-PBE0's and HISS's are 8 to 9% over.", "cell": {"atoms": "In42 Ga14 Zn14 O98", "side_Å": 13.01, "film's_density_g/cm³": 6.27}, "site": "cell 4, site 103, an O that was chosen beside its cell's widest void", "cell's_gap_eV": {"r²SCAN": 1.3, "HSE06": 2.39, "DD-PBE0": 3.17, "HISS": 3.3, "HSE06, relaxed": 2.48}, "calculated_static_permittivity_in_the_correction": 13.9, "charges": [{"charge": "0", "starting_structures": "28, of which 2 shared their charge with a band, or had another spin on the molecule", "it_is": "a triplet O₂ molecule", "bonds": ["O–O at 1.206 Å"], "its_anions": [{"atom": "O", "its_metals_(and_how_many_O_each_has)": "none", "Bader_charge_e": -0.08, "spin": 0.89}, {"atom": "O", "its_metals_(and_how_many_O_each_has)": "none", "Bader_charge_e": -0.01, "spin": 0.97}], "from_the_chosen_site_Å": 2.39, "film's_change": {"furthest_move": "O by 0.26 Å"}, "atoms_within_3.5_Å_xyz": "O -0.47 0.23 0.30; O 0.47 -0.23 -0.30; O -0.44 -2.37 0.95; O -0.45 1.49 -2.09; O 2.21 1.04 1.31; O -0.93 -1.48 -2.35; Ga 1.24 2.54 1.36; Zn 1.57 -2.46 1.21; Zn 3.20 0.09 -0.07; Ga -1.83 -1.82 1.94; O -0.54 2.52 1.98; In -2.14 2.25 -1.16; In 1.40 2.31 -2.01; In -2.74 -1.51 -1.33; O -2.10 -0.11 2.73", "its_own_atoms'_wavenumbers_cm⁻¹": [1576, 203, 189, 175, 130, 63], "formation_energy_eV": {"r²SCAN": 0.44, "HSE06": 0.79, "DD-PBE0": 0.78, "HISS": 0.65, "HSE06, relaxed": 0.79}, "to_add_for_a_free_energy_eV": {"against": "0.2 bar of O₂", "100 °C": 0.62, "250 °C": 0.85}}, {"charge": "−1", "starting_structures": "14, of which 2 shared their charge with a band, or had another spin on the molecule", "it_is": "a superoxide ion", "bonds": ["O–O at 1.317 Å"], "its_anions": [{"atom": "O", "its_metals_(and_how_many_O_each_has)": "In at 2.31 Å (5 O), In at 2.53 Å (5 O)", "Bader_charge_e": -0.46, "spin": 0.41}, {"atom": "O", "its_metals_(and_how_many_O_each_has)": "none", "Bader_charge_e": -0.33, "spin": 0.52}], "from_the_chosen_site_Å": 2.74, "film's_change": {"furthest_move": "O by 0.51 Å", "move_over_0.5_Å": "1 O", "bonds_broken": "1 In–O", "bonds_made": "1 Ga–O"}, "atoms_within_3.5_Å_xyz": "O -0.65 -0.02 -0.11; O 0.65 0.02 0.11; In -1.57 1.80 -1.20; O 0.05 1.21 -2.41; Ga 1.61 1.95 1.19; O -0.12 2.09 1.88; O 0.01 -2.74 0.73; In -1.97 -1.83 -1.28; O -0.29 -1.84 -2.50; Ga -1.30 -2.20 1.83; O -1.63 -0.53 2.66; O 2.91 0.72 1.21; In 1.95 1.75 -2.07; O -2.43 0.00 -2.29; O -2.73 -1.85 0.66; O -3.08 1.40 0.25; O 1.79 2.94 -0.36", "its_own_atoms'_wavenumbers_cm⁻¹": [1190, 384, 278, 230, 190, 151], "highest_filled_Kohn–Sham_level,_where_it's_over_the_valence_edge_and_lies_at_the_defect,_from_the_conduction_edge_eV": {"r²SCAN": -0.2, "HSE06": -1.32, "DD-PBE0": -2.13, "HISS": -2.39, "HSE06, relaxed": -1.17}, "formation_energy_eV": {"r²SCAN": 0.54, "HSE06": 0.77, "DD-PBE0": 0.41, "HISS": 0.21, "HSE06, relaxed": 0.72}, "of_which_the_images'_correction_in_r²SCAN_eV": 0.09, "to_add_for_a_free_energy_eV": {"against": "0.2 bar of O₂", "100 °C": 0.7}}, {"charge": "−2", "starting_structures": "49", "it_is": "a peroxide ion", "bonds": ["O–O at 1.460 Å"], "its_anions": [{"atom": "O", "its_metals_(and_how_many_O_each_has)": "Ga at 1.88 Å (3 O), Ga at 2.17 Å (4 O), In at 2.48 Å (5 O)", "Bader_charge_e": -0.75}, {"atom": "O", "its_metals_(and_how_many_O_each_has)": "In at 2.23 Å (5 O), In at 2.26 Å (5 O)", "Bader_charge_e": -0.63}], "from_the_chosen_site_Å": 2.9, "film's_change": {"furthest_move": "O by 1.37 Å", "move_over_0.5_Å": "2 O", "bonds_broken": "1 Ga–O", "bonds_made": "1 In–O and 1 Ga–O"}, "its_own_atoms'_wavenumbers_cm⁻¹": [909, 520, 452, 360, 319, 275], "highest_filled_Kohn–Sham_level,_where_it's_over_the_valence_edge_and_lies_at_the_defect,_from_the_conduction_edge_eV": {"r²SCAN": -0.81, "HSE06": -1.88, "DD-PBE0": -2.67, "HISS": -2.86, "HSE06, relaxed": -1.73}, "formation_energy_eV": {"r²SCAN": 0.61, "HSE06": 0.8, "DD-PBE0": 0.1, "HISS": -0.09, "HSE06, relaxed": 0.69}, "of_which_the_images'_correction_in_r²SCAN_eV": 0.34, "to_add_for_a_free_energy_eV": {"against": "0.2 bar of O₂", "100 °C": 0.79}}], "between_the_charges'_forms_in_r²SCAN_Å": {"0 and −1": 0.7, "0 and −2": 2.0, "−1 and −2": 1.5}, "levels_from_the_conduction_edge_eV": {"(0/−2)": {"r²SCAN": 0.08, "HSE06": 0.0, "DD-PBE0": -0.34, "HISS": -0.37, "HSE06, relaxed": -0.05}, "(0/−1)": {"r²SCAN": 0.1, "HSE06": -0.03, "DD-PBE0": -0.37, "HISS": -0.44, "HSE06, relaxed": -0.07}, "(−1/−2)": {"r²SCAN": 0.07, "HSE06": 0.03, "DD-PBE0": -0.31, "HISS": -0.29, "HSE06, relaxed": -0.03}}, "correlation_energy_U,_the_second_electron's_level_less_the_first's_eV": {"r²SCAN": -0.03, "HSE06": 0.06, "DD-PBE0": 0.06, "HISS": 0.14, "HSE06, relaxed": 0.04}, "stablest_of_these_charges_at_the_conduction_edge,_before_any_hop": {"r²SCAN": "0", "HSE06": "−1", "DD-PBE0": "−2", "HISS": "−2", "HSE06, relaxed": "−2"}, "those_methods_agree_on_it": false, "notes": ["At charge −1, in r²SCAN, the highest filled level lies over the conduction edge or within 0.3 eV of it, so in a larger cell the band may take its electrons."], "note_on_the_runs": "A run of rough relaxations has up to four, with the time of all and the steps of the longest.", "run_times": ["rough r²SCAN relaxations of a search, in our DFT code, 7 runs (170 atoms): 607 to 2,382 s each on 8 vCPUs (AMD EPYC, Intel Xeon).", "rough r²SCAN relaxations of a search, in our DFT code, 31 runs (168 to 170 atoms): 96 to 2,135 s each on 4 vCPUs (AMD EPYC, Intel Xeon).", "relaxations with a learned potential, and not DFT, 2 runs (170 atoms): 6 to 7 s each on one shared H100.", "r²SCAN relaxation and single point, in our DFT code (170 atoms): 331 s on 16 vCPUs (Intel Xeon).", "single points in HSE06, DD-PBE0, HISS, with the search for lower states, in our DFT code, 3 runs (170 atoms): 42 to 166 s each on one H100.", "HSE06 relaxation and single point, in our DFT code, 3 runs (170 atoms): 32 to 83 s each on one H100.", "r²SCAN force constants by finite differences, in our DFT code, 4 runs (168 to 170 atoms): 278 to 1,266 s each on 8 vCPUs (AMD EPYC).", "r²SCAN relaxation and single point, in our DFT code, 2 runs (170 atoms): 205 to 452 s each on 8 vCPUs (AMD EPYC).", "the molecule O₂ in each method, in our DFT code (2 atoms): 46 s on one H200.", "rough r²SCAN relaxations of a search, in our DFT code (168 atoms): 7 s on one H200.", "r²SCAN relaxation and single point, in our DFT code (168 atoms): 14 s on one H200.", "single points in HSE06, DD-PBE0, HISS, with the search for lower states, in our DFT code (168 atoms): 46 s on one H200.", "HSE06 relaxation and single point, in our DFT code (168 atoms): 28 s on one H200.", "single points in r²SCAN, HSE06, DD-PBE0, HISS, with the search for lower states, in our DFT code (168 atoms): 146 s on one H200.", "single points in HSE06, with the search for lower states, in our DFT code (168 atoms): 36 s on one H200."]}